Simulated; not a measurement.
{"formula": "NaYb(CO3)F2", "space_group": "Pnma", "property": "magnetic ground state among collinear orders", "method": {"name": "r²SCAN", "program": "dft", "known_error": "On compounds of Ce, Yb and the actinides in our tests, it told rightly whether a magnet has a net moment or is an antiferromagnet in 29 of 41, and gave moments to 30 of 43 that have no magnetic order. Its competing phases and elements may have used any of our builds. Put on one zero, their energies agreed within 0.13 meV per atom in nine of ten, but about one magnetic run in fifty ended in another state."}, "notes": ["The moments are spins alone, and a site's is that within a sphere whose radius is about 0.4 of its atom's shortest bond.", "The values with spin–orbit coupling rest on a further run, with no atom moved and the spins started along c. All the others leave it out.", "r²SCAN binds trivalent Yb too weakly, by about 0.6 eV for each Yb atom beyond its usual error, and divalent YbCl₂ by 0.4, in our tests against measurement. It also puts Yb's filled 4f levels too high, which narrows the gap of a compound of divalent Yb or closes it.", "This is the lowest state found from 13 collinear starts.", "Beside the open 4f shell of trivalent Ce, Eu or Yb, the gap in r²SCAN usually opens at the 4f levels, and was 4 to 8 times too narrow in our tests on five oxides.", "With spin–orbit coupling a gap in r²SCAN is usually too narrow, so it needn't be nearer the real one than the gap without."], "caution": "Some of these results are doubtful; see the notes after them.", "structure": {"cell": {"a": 6.236, "b": 6.88, "c": 9.108}, "sites": [["Na", "4c", 0.1691, 0.25, 0.2176], ["Yb", "4c", 0.0121, 0.25, 0.5757], ["C", "4c", 0.4574, 0.25, 0.5603], ["O", "4c", 0.1586, 0.25, 0.9553], ["O", "4c", 0.3325, 0.25, 0.4481], ["O", "4c", 0.3649, 0.25, 0.6877], ["F", "8d", 0.0441, 0.5593, 0.6307]], "relaxed_in": "r²SCAN", "starting_structure": "a measured one from the Crystallography Open Database"}, "values": {"magnetic_order": "ferromagnetic", "kind_of_order_is_decided_in_this_method": false, "net_moment_μB_per_formula_unit": 1.0, "magnetisation_T": 0.12, "site_moments_μB": {"Yb": 0.94}, "with_spin_orbit": {"sizes_of_spin_moments_μB": {"Yb": 0.86}, "net_spin_moment_μB_per_formula_unit": 0.91}, "without_it_on_the_same_k_points": {"sizes_of_spin_moments_μB": {"Yb": 0.94}, "net_spin_moment_μB_per_formula_unit": 1.0}}, "ground_state": {"method": "r²SCAN", "program": "dft", "energy_above_hull_meV_per_atom": 0}, "notes_on_the_results": {"notes": ["The lowest orders that were compared lie within 1 meV per magnetic atom of each other, so in this method the crystal would order only below about 10 K, if at all, unless other pairs of spins couple more strongly.", "The magnetic order is undecided, since the lowest states are too close to rank with confidence. One of them has opposed spins and no net moment, and the values are for another.", "The ground state's band edges weren't searched for again with spin–orbit coupling, so its gap with that may be too wide."]}}